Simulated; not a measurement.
{"formula": "Na3Ca2TcO6", "space_group": "C2/m", "property": "effective masses", "method": {"name": "r²SCAN without spin–orbit coupling or phonons, as the bare bands' conductivity masses, averaged over each edge's carriers at 300 K", "program": "The DFT code and BoltzTraP2 26.3.1"}, "notes": ["A carrier's mass is the harmonic mean over directions.", "The distance to the next band is the least at one k-point, among the states within 0.1 eV of the edge.", "The masses are averaged over magnetic domains.", "A density-of-states mass is that of one band with both spins which would hold as many carriers.", "The moments are held in their order, which a real crystal may have lost at 300 K. Another order, even of nearly the same energy, can halve or double a heavy mass.", "Coordinates of k are in the reciprocal axes of the conventional cell.", "The remaining notes are on the crystal's structure and ground state.", "r²SCAN can choose the wrong magnetic order, or give one to a crystal that really has none."], "caution": "Some of these results are doubtful; see the notes after them.", "structure": {"cell": {"a": 5.665, "b": 9.836, "c": 5.725, "beta": 109.38}, "sites": [["Na", "2a", 0, 0, 0], ["Na", "4g", 0, 0.3376, 0], ["Ca", "4h", 0, 0.168, 0.5], ["Tc", "2d", 0, 0.5, 0.5], ["O", "4i", 0.2821, 0, 0.7042], ["O", "8j", 0.2179, 0.3539, 0.7146]], "relaxed_in": "r²SCAN", "starting_structure": "a calculated one from the Alexandria database"}, "values": {"electron_mass_mₑ": 19, "electron_masses_by_direction_mₑ": {"at 15° from c": 12, "across that direction": 26}, "electron_density_of_states_mass_mₑ": 15, "effective_density_of_conduction_states_at_300_K_per_cm3": 1.4e+21, "conduction_bottom_at": "near k = (0.33, 0.27, −0.12)", "distance_to_the_next_conduction_band_of_its_spin_eV": 2.94, "distance_to_the_conduction_bottom_of_the_other_spin_eV": 0.77, "hole_mass_mₑ": 5.7, "hole_masses_by_direction_mₑ": {"at 10° from [101]": 4.2, "along b": 4.8, "at 9° from [10−1]": 12}, "hole_density_of_states_mass_mₑ": 7.1, "effective_density_of_valence_states_at_300_K_per_cm3": 4.8e+20, "valence_top_at": "zone-boundary point k = (0.5, 0.5, 0)", "distance_to_the_next_valence_band_of_its_spin_eV": 0.03, "distance_to_the_valence_top_of_the_other_spin_eV": 1.62}, "ground_state": {"method": "r²SCAN", "program": "dft", "energy_above_hull_meV_per_atom": 1, "magnetic_order": "ferromagnetic", "kind_of_order_is_decided_in_this_method": false}, "notes_on_the_results": {"notes": ["HSE06 puts the conduction bottom at zone-boundary point k = (0.5, 0.5, 0), so the electrons' masses may differ from these.", "The gap of these bands, 0.38 eV, is well under HSE06's, 1.75, but HSE06 can overstate the gaps of such compounds, so either may be the nearer.", "The real crystal may be a metal, without these band edges.", "The remaining notes are on the crystal's structure and ground state.", "The magnetic order is undecided, since the lowest states are too close to rank with confidence.", "The gap depends on the order: in r²SCAN and on the same k-points, another state, with opposed spins and no net moment, has a gap that is 0.13 eV wider.", "A distortion to a lower symmetry shifts atoms by up to 0.04 Å, which is averaged out in the structure that is given.", "Without a U, the gap in r²SCAN of a compound with moments on an open d shell can be several times too narrow."], "on_the_method": {"known_error": "We have no test on magnets or on bands as narrow as its electrons' and holes', whose masses depend strongly on the functional, and whose real carriers often hop as small polarons."}}, "run_times": {"this_property": ["r²SCAN single point with band energies, 6 runs (12 atoms, 294 k-points, spin-polarised): from 18 s (bands at 89 k-points) to 88 s (bands at 320 k-points) on 16 vCPUs, summing to 4.0 min.", "BoltzTraP2, band interpolation and Boltzmann transport (12 atoms, 3 bands, 553 irreducible k-points): 12 s on 4 vCPUs (AMD EPYC).", "Together these used 65 vCPU-minutes."]}}